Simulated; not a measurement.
{"formula": "ScRhIrAl", "space_group": "F-43m", "property": "Bader charges", "method": {"name": "r²SCAN, with Bader's analysis of the density", "program": "our DFT code", "known_error": "In our tests on over 100 crystals, our DFT code's and VASP's mean charges of an element differed by 0.01 e in the median, and by about 0.3 e at most, in perchlorates, where our DFT code's match a calculation with all the electrons."}, "notes": ["A Bader charge is not an oxidation state: in a salt it's usually smaller, and in an alloy it also counts how the atoms share the space.", "Our own script averages the atoms' charges, and gives any maximum of the density on a bond between two like atoms of a non-metal or metalloid to those atoms.", "Electrons between the atoms, as in an electride, count as an atom's unless the density has a maximum there.", "The values leave out spin–orbit coupling."], "values": {"mean_charges_e": {"Sc": 1.6, "Rh": -1.31, "Ir": -2.19, "Al": 1.91}, "mean_basin_volumes_Å3": {"Sc": 8.9, "Rh": 19.9, "Ir": 24.5, "Al": 6.1}}, "structure": {"cell": {"a": 6.194}, "sites": [["Sc", "4a", 0, 0, 0], ["Rh", "4c", 0.25, 0.25, 0.25], ["Ir", "4d", 0.75, 0.75, 0.75], ["Al", "4b", 0.5, 0.5, 0.5]], "relaxed_in": "r²SCAN", "starting_structure": "a calculated one from the Alexandria database"}, "ground_state": {"method": "r²SCAN", "program": "our DFT code", "energy_above_hull_meV_per_atom": 13, "magnetic_order": "none"}, "run_times": {"this_property": ["Our DFT code, r²SCAN single point with Bader charges (4 atoms, 15×15×15 k-mesh): 10 s on 4 vCPUs (AMD EPYC)."]}}